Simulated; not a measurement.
{"material": "amorphous Al₀.₈P₀.₂O₁.₇ on Si", "family": "amorphous insulators on silicon, germanium and other cubic channels", "design": {"channel": "Si", "host": "Al", "guest": "P", "share": 0.2, "nitrogen": 0}, "what": "one periodic stack of amorphous Al₀.₈P₀.₂O₁.₇ and Si(001), with two interfaces", "formula": "Al40O101P10Si88", "method": "A stack is periodic, with two abrupt interfaces on Si(001), and has no native oxide, interlayer, hydrogen or fixed charge. The insulator has just enough extra anions to take the electrons of the faces' cut bonds. The insulator was melted and quenched between the faces by the learned potential PET-MAD, with every mass set to 25 u, under restraints that keep the channel whole, its back bonds free of anions, the anions apart and the film unpolarised. Then r²SCAN relaxed it for up to about eight steps at one k-point, with the channel's inner planes held, and lined up the two sides by the potentials at their atoms. The insulator's edges are medians over 6 cells of the glass alone, which PET-MAD quenched and r²SCAN relaxed. They are from PBE0 with 1/ε∞ of exact exchange, in one snapshot of PET-MAD's zero-point and 300 K vibrations. The channel's edges are HSE06's at r²SCAN's lattice, with the valence edge raised as spin–orbit coupling raises r²SCAN's. The code is our DFT code, but for the channel's lattice and spin–orbit shift and the glass's ε∞, which are VASP's.", "check_against_measurements": {"summary": "This method failed its check, against internal photoemission from one group on 12 channels and photoemission from seven groups on silicon. Between channels, a change in the insulator's conduction edge over the channel's valence edge was 0.68 eV off (root mean square), where 0.5 was allowed and predicting no change gives 0.70. A change of insulator was 0.69 eV off for electrons, against 0.64, and 0.87 for holes, against 0.92. Without silica, both were about twice as far off as predicting no change. Against internal photoemission, the conduction edges of insulators other than silica lay 0.5 eV too low on silicon, on average, and 0.5 eV too high on germanium. Barriers for holes were 0.7 eV too high on average, and Al₂O₃'s and HfO₂'s on silicon 0.9 to 2.3 eV too high. Nine of the alloy channels weren't compared, SiGe among them. The channel's gap, which the barrier for electrons subtracts, is unchecked, as are the density, the permittivity and the bonds.", "properties": {}}, "caveats": ["The potential feels no long-range field, and it sets where the ions near the interface end up, and so the interface's dipole. Melting eight pairs again in r²SCAN moved their mean barriers by up to 0.7 eV, and the standard errors leave that out.", "A stack has a gap if r²SCAN gives it over 0.3 eV at its one k-point. The others are averaged in, and the mean is unsound if they are the majority.", "By our own rule, a cell is partly crystallised if its cations' strongest Bragg peak is over half a perfect crystal's. Glassy ones have 0.15 to 0.4 of it, and some lie between.", "The hybrid's gaps of these glasses can miss those of real films by about 2 eV either way. Silica's is 9.9 eV against a measured 8.9 (Afanas'ev and Stesmans, 2000)."], "why_null": "On silicon, melts by this potential put the conduction edges of Al₂O₃, AlN and ZrO₂ 0.9 to 1.7 eV below those from internal photoemission, so such melts' barriers are left null where the cations are mostly Al or mostly Zr.", "against_photoemission": "This very pair wasn't compared. In the check's Al₂O₃ on Si, the insulator's conduction edge over the channel's valence edge is 1.37 eV below the median of 4 series of measurements (whose values span 0.6 eV), and the barrier for holes is 1.87 eV above the median of 6 series of measurements (whose values span 1.0 eV). This design may miss by another amount.", "this_stack": {"electron_barrier_ev": null, "hole_barrier_ev": null, "r2scan_gap_at_one_k_point_ev": 0.03}, "mean_of_all_stacks": {"electron_barrier_ev": null, "hole_barrier_ev": null, "percent_with_a_gap": 30.0}, "partly_crystallised": false, "strongest_bragg_peak_of_the_cations": 0.228, "mean_atom_of_the_channel_faces": {"bonds_to_insulator_anions": 2.0, "bonds_to_insulator_cations": 0.0, "bonds_along_the_face": 0.0, "share_with_under_four_bonds": 0.0}, "largest_force_left_ev_angstrom": 0.117, "quench_ps": 13.8, "structure_from_learned_potential": {"lattice_angstrom": [[10.88, 0.0, 0.0], [0.0, 10.88, 0.0], [0.0, 0.0, 32.958]], "sites_fractional": [["Si", 0.9914, 0.967, 0.4154], ["Si", 0.2756, 0.2707, 0.4111], ["Si", 0.021, 0.5183, 0.4085], ["Si", 0.2264, 0.7297, 0.4107], ["Si", 0.5212, 0.0033, 0.4049], ["Si", 0.7225, 0.218, 0.4201], ["Si", 0.479, 0.4844, 0.4128], ["Si", 0.7691, 0.7722, 0.4127], ["Si", 0.1281, 0.3714, 0.3704], ["Si", 0.3756, 0.1229, 0.37], ["Si", 0.1238, 0.8714, 0.3687], ["Si", 0.3763, 0.6264, 0.3713], ["Si", 0.6287, 0.3722, 0.3757], ["Si", 0.881, 0.1244, 0.378], ["Si", 0.6355, 0.8702, 0.3662], ["Si", 0.8713, 0.6245, 0.3715], ["Si", 0.998, 0.2465, 0.332], ["Si", 0.2488, 0.0001, 0.3298], ["Si", 0.9968, 0.7472, 0.3291], ["Si", 0.2507, 0.5012, 0.3297], ["Si", 0.5031, 0.2518, 0.3308], ["Si", 0.759, 0.0061, 0.3304], ["Si", 0.5004, 0.7485, 0.3294], ["Si", 0.7475, 0.4969, 0.3317], ["Si", 0.125, 0.125, 0.2888], ["Si", 0.375, 0.375, 0.2888], ["Si", 0.125, 0.625, 0.2888], ["Si", 0.375, 0.875, 0.2888], ["Si", 0.625, 0.125, 0.2888], ["Si", 0.875, 0.375, 0.2888], ["Si", 0.625, 0.625, 0.2888], ["Si", 0.875, 0.875, 0.2888], ["Si", 0.0, 0.0, 0.2476], ["Si", 0.25, 0.25, 0.2476], ["Si", 0.0, 0.5, 0.2476], ["Si", 0.25, 0.75, 0.2476], ["Si", 0.5, 0.0, 0.2476], ["Si", 0.75, 0.25, 0.2476], ["Si", 0.5, 0.5, 0.2476], ["Si", 0.75, 0.75, 0.2476], ["Si", 0.125, 0.375, 0.2063], ["Si", 0.375, 0.125, 0.2063], ["Si", 0.125, 0.875, 0.2063], ["Si", 0.375, 0.625, 0.2063], ["Si", 0.625, 0.375, 0.2063], ["Si", 0.875, 0.125, 0.2063], ["Si", 0.625, 0.875, 0.2063], ["Si", 0.875, 0.625, 0.2063], ["Si", 0.0, 0.25, 0.1651], ["Si", 0.25, 0.0, 0.1651], ["Si", 0.0, 0.75, 0.1651], ["Si", 0.25, 0.5, 0.1651], ["Si", 0.5, 0.25, 0.1651], ["Si", 0.75, 0.0, 0.1651], ["Si", 0.5, 0.75, 0.1651], ["Si", 0.75, 0.5, 0.1651], ["Si", 0.125, 0.125, 0.1238], ["Si", 0.375, 0.375, 0.1238], ["Si", 0.125, 0.625, 0.1238], ["Si", 0.375, 0.875, 0.1238], ["Si", 0.625, 0.125, 0.1238], ["Si", 0.875, 0.375, 0.1238], ["Si", 0.625, 0.625, 0.1238], ["Si", 0.875, 0.875, 0.1238], ["Si", 0.9962, 0.0007, 0.0795], ["Si", 0.2499, 0.2534, 0.0827], ["Si", 0.9939, 0.5017, 0.0835], ["Si", 0.2442, 0.7587, 0.0818], ["Si", 0.4987, 0.0002, 0.0822], ["Si", 0.7486, 0.2539, 0.0792], ["Si", 0.4971, 0.502, 0.0805], ["Si", 0.7471, 0.7572, 0.0814], ["Si", 0.1198, 0.3785, 0.0435], ["Si", 0.3721, 0.1243, 0.0415], ["Si", 0.12, 0.8755, 0.0359], ["Si", 0.3697, 0.6351, 0.0418], ["Si", 0.6229, 0.3818, 0.0357], ["Si", 0.8752, 0.1301, 0.0363], ["Si", 0.6217, 0.8831, 0.0381], ["Si", 0.8718, 0.6271, 0.042], ["Si", 0.0245, 0.2422, 0.9964], ["Si", 0.2283, 0.028, 0.9968], ["Si", 0.0136, 0.7196, 0.996], ["Si", 0.2258, 0.5228, 0.0037], ["Si", 0.512, 0.2293, 0.9988], ["Si", 0.7324, 0.0223, 0.9935], ["Si", 0.5065, 0.7406, 0.9974], ["Si", 0.7252, 0.5394, 0.9959], ["P", 0.5622, 0.4129, 0.8855], ["Al", 0.7225, 0.9791, 0.8065], ["O", 0.2879, 0.4087, 0.6383], ["O", 0.3053, 0.4117, 0.7135], ["O", 0.454, 0.796, 0.9562], ["O", 0.8165, 0.7185, 0.7307], ["O", 0.1907, 0.3894, 0.5597], ["Al", 0.4651, 0.053, 0.7714], ["O", 0.006, 0.9799, 0.5856], ["O", 0.1263, 0.6194, 0.4169], ["O", 0.2637, 0.7815, 0.8288], ["O", 0.0843, 0.6645, 0.8416], ["Al", 0.7231, 0.1311, 0.5099], ["O", 0.5795, 0.3726, 0.772], ["O", 0.9923, 0.3618, 0.5179], ["Al", 0.8734, 0.8699, 0.7296], ["Al", 0.6863, 0.7308, 0.7662], ["O", 0.4335, 0.558, 0.6713], ["O", 0.9691, 0.2563, 0.8717], ["Al", 0.8105, 0.1178, 0.6893], ["Al", 0.7606, 0.5609, 0.5557], ["Al", 0.589, 0.6657, 0.4819], ["O", 0.7709, 0.2995, 0.8212], ["O", 0.1213, 0.6584, 0.5909], ["O", 0.9267, 0.2196, 0.5769], ["Al", 0.7747, 0.2615, 0.5976], ["Al", 0.9977, 0.0172, 0.5318], ["O", 0.7883, 0.4332, 0.5925], ["O", 0.7216, 0.1177, 0.8913], ["O", 0.4858, 0.7396, 0.8405], ["O", 0.0828, 0.8126, 0.6432], ["Al", 0.3656, 0.0164, 0.6822], ["Al", 0.0618, 0.3257, 0.9071], ["Al", 0.256, 0.1521, 0.4982], ["O", 0.0034, 0.306, 0.7753], ["O", 0.2052, 0.5884, 0.6741], ["O", 0.8783, 0.8701, 0.4234], ["O", 0.9696, 0.4758, 0.4535], ["P", 0.03, 0.1911, 0.7509], ["O", 0.1329, 0.2218, 0.7211], ["Al", 0.0834, 0.6451, 0.645], ["O", 0.7972, 0.6654, 0.5933], ["O", 0.117, 0.1412, 0.5269], ["O", 0.9447, 0.5054, 0.8246], ["O", 0.8885, 0.6477, 0.8801], ["Al", 0.3382, 0.3506, 0.9317], ["Al", 0.8343, 0.57, 0.7107], ["O", 0.6968, 0.6403, 0.809], ["O", 0.7064, 0.727, 0.4541], ["O", 0.0395, 0.0318, 0.663], ["O", 0.8677, 0.9078, 0.7799], ["O", 0.2496, 0.7817, 0.4556], ["O", 0.7714, 0.9617, 0.6986], ["P", 0.1437, 0.7895, 0.8574], ["Al", 0.1814, 0.8961, 0.4837], ["O", 0.2948, 0.9948, 0.9555], ["O", 0.0703, 0.9831, 0.4568], ["Al", 0.602, 0.1732, 0.9244], ["P", 0.5978, 0.2923, 0.6784], ["O", 0.123, 0.6193, 0.9854], ["O", 0.5194, 0.5504, 0.4543], ["O", 0.4838, 0.0007, 0.7179], ["Al", 0.6139, 0.2657, 0.8083], ["O", 0.0257, 0.8595, 0.7133], ["O", 0.3774, 0.9148, 0.8763], ["O", 0.455, 0.2418, 0.9522], ["O", 0.6425, 0.3357, 0.9149], ["O", 0.3573, 0.5449, 0.5512], ["O", 0.7109, 0.5491, 0.6737], ["O", 0.9412, 0.578, 0.6643], ["O", 0.4489, 0.9953, 0.565], ["O", 0.593, 0.6162, 0.7419], ["O", 0.4065, 0.2538, 0.5909], ["O", 0.2313, 0.9282, 0.6888], ["Al", 0.9931, 0.116, 0.6169], ["Al", 0.9772, 0.9891, 0.8096], ["Al", 0.6147, 0.9081, 0.7097], ["O", 0.4853, 0.7735, 0.5078], ["Al", 0.6889, 0.9411, 0.9026], ["O", 0.22, 0.2154, 0.4518], ["O", 0.6953, 0.7628, 0.9075], ["O", 0.0671, 0.0818, 0.7772], ["O", 0.6239, 0.5314, 0.871], ["Al", 0.069, 0.2712, 0.5576], ["O", 0.6133, 0.5975, 0.5335], ["O", 0.3077, 0.9961, 0.496], ["O", 0.413, 0.9285, 0.8011], ["O", 0.5445, 0.0143, 0.9197], ["O", 0.6362, 0.1452, 0.9809], ["O", 0.4313, 0.9574, 0.6379], ["O", 0.0679, 0.8934, 0.8382], ["Al", 0.884, 0.3886, 0.7965], ["P", 0.0965, 0.9143, 0.6779], ["O", 0.6072, 0.1047, 0.7943], ["O", 0.2594, 0.8935, 0.5915], ["O", 0.9887, 0.3085, 0.9553], ["O", 0.2148, 0.2897, 0.9086], ["O", 0.8109, 0.4742, 0.7539], ["O", 0.4814, 0.9219, 0.4428], ["O", 0.6425, 0.2962, 0.6348], ["Al", 0.6401, 0.7031, 0.8588], ["O", 0.3772, 0.3771, 0.4222], ["Al", 0.4667, 0.9399, 0.4951], ["O", 0.6432, 0.8822, 0.7628], ["O", 0.0921, 0.5695, 0.5113], ["O", 0.7683, 0.9621, 0.9512], ["Al", 0.6537, 0.507, 0.7766], ["O", 0.3271, 0.1735, 0.6739], ["O", 0.8596, 0.5505, 0.5138], ["O", 0.0928, 0.8704, 0.5279], ["O", 0.3677, 0.1719, 0.7595], ["O", 0.8523, 0.0417, 0.514], ["O", 0.7908, 0.5399, 0.9525], ["O", 0.6095, 0.6343, 0.9896], ["O", 0.583, 0.7823, 0.6811], ["O", 0.845, 0.1606, 0.6399], ["O", 0.6659, 0.2046, 0.5581], ["Al", 0.1063, 0.8467, 0.5831], ["P", 0.3929, 0.8436, 0.8377], ["Al", 0.4717, 0.6697, 0.5507], ["Al", 0.351, 0.3651, 0.5546], ["O", 0.1654, 0.7937, 0.9009], ["Al", 0.5693, 0.6288, 0.6893], ["P", 0.3098, 0.4917, 0.6755], ["O", 0.4532, 0.7746, 0.5905], ["O", 0.1369, 0.2052, 0.6087], ["O", 0.5343, 0.3169, 0.8511], ["O", 0.6716, 0.1949, 0.7016], ["Al", 0.2916, 0.2507, 0.7234], ["Al", 0.5022, 0.154, 0.5517], ["O", 0.9337, 0.7552, 0.9572], ["Al", 0.1859, 0.5532, 0.5549], ["P", 0.3979, 0.9041, 0.5967], ["O", 0.9137, 0.1569, 0.7269], ["O", 0.4377, 0.4455, 0.9036], ["P", 0.9794, 0.4884, 0.5005], ["O", 0.6821, 0.8879, 0.8482], ["O", 0.6181, 0.112, 0.4159], ["O", 0.7426, 0.2352, 0.468], ["P", 0.9913, 0.5704, 0.8624], ["O", 0.5681, 0.0653, 0.5072], ["O", 0.0551, 0.4889, 0.8922], ["O", 0.3822, 0.2432, 0.5188], ["Al", 0.2826, 0.2471, 0.6278], ["Al", 0.8314, 0.1943, 0.8613], ["O", 0.1247, 0.1326, 0.9881], ["Al", 0.8223, 0.68, 0.9282], ["O", 0.3013, 0.4449, 0.9719], ["Al", 0.4108, 0.9261, 0.9288], ["Al", 0.8074, 0.5551, 0.6301], ["O", 0.8506, 0.0694, 0.8276]]}, "structure_after_r2scan": {"lattice_angstrom": [[10.88, 0.0, 0.0], [0.0, 10.88, 0.0], [0.0, 0.0, 32.958]], "sites_fractional": [["Si", 0.9903, 0.9664, 0.4171], ["Si", 0.2762, 0.2708, 0.412], ["Si", 0.0217, 0.5191, 0.4089], ["Si", 0.2263, 0.727, 0.412], ["Si", 0.5216, 0.0042, 0.4047], ["Si", 0.7219, 0.2168, 0.421], ["Si", 0.4774, 0.4826, 0.4145], ["Si", 0.7698, 0.7729, 0.4138], ["Si", 0.1282, 0.3713, 0.3711], ["Si", 0.3753, 0.1241, 0.3702], ["Si", 0.1246, 0.8715, 0.3703], ["Si", 0.3767, 0.6255, 0.3723], ["Si", 0.6281, 0.3718, 0.3768], ["Si", 0.8814, 0.1241, 0.3789], ["Si", 0.6367, 0.8698, 0.3666], ["Si", 0.8711, 0.6249, 0.3723], ["Si", 0.9981, 0.2467, 0.3323], ["Si", 0.2486, 0.9999, 0.3302], ["Si", 0.9973, 0.748, 0.33], ["Si", 0.2507, 0.5014, 0.3304], ["Si", 0.5033, 0.2521, 0.3313], ["Si", 0.7595, 0.0061, 0.3309], ["Si", 0.5003, 0.7483, 0.3299], ["Si", 0.7471, 0.4968, 0.3321], ["Si", 0.125, 0.125, 0.2888], ["Si", 0.375, 0.375, 0.2888], ["Si", 0.125, 0.625, 0.2888], ["Si", 0.375, 0.875, 0.2888], ["Si", 0.625, 0.125, 0.2888], ["Si", 0.875, 0.375, 0.2888], ["Si", 0.625, 0.625, 0.2888], ["Si", 0.875, 0.875, 0.2888], ["Si", 0.0, 0.0, 0.2476], ["Si", 0.25, 0.25, 0.2476], ["Si", 0.0, 0.5, 0.2476], ["Si", 0.25, 0.75, 0.2476], ["Si", 0.5, 0.0, 0.2476], ["Si", 0.75, 0.25, 0.2476], ["Si", 0.5, 0.5, 0.2476], ["Si", 0.75, 0.75, 0.2476], ["Si", 0.125, 0.375, 0.2063], ["Si", 0.375, 0.125, 0.2063], ["Si", 0.125, 0.875, 0.2063], ["Si", 0.375, 0.625, 0.2063], ["Si", 0.625, 0.375, 0.2063], ["Si", 0.875, 0.125, 0.2063], ["Si", 0.625, 0.875, 0.2063], ["Si", 0.875, 0.625, 0.2063], ["Si", 0.0, 0.25, 0.1651], ["Si", 0.25, 0.0, 0.1651], ["Si", 0.0, 0.75, 0.1651], ["Si", 0.25, 0.5, 0.1651], ["Si", 0.5, 0.25, 0.1651], ["Si", 0.75, 0.0, 0.1651], ["Si", 0.5, 0.75, 0.1651], ["Si", 0.75, 0.5, 0.1651], ["Si", 0.125, 0.125, 0.1238], ["Si", 0.375, 0.375, 0.1238], ["Si", 0.125, 0.625, 0.1238], ["Si", 0.375, 0.875, 0.1238], ["Si", 0.625, 0.125, 0.1238], ["Si", 0.875, 0.375, 0.1238], ["Si", 0.625, 0.625, 0.1238], ["Si", 0.875, 0.875, 0.1238], ["Si", 0.9962, 0.0003, 0.0801], ["Si", 0.2501, 0.253, 0.0833], ["Si", 0.9946, 0.5013, 0.0841], ["Si", 0.2436, 0.758, 0.0824], ["Si", 0.4985, 0.0001, 0.0829], ["Si", 0.748, 0.2531, 0.0798], ["Si", 0.4974, 0.5017, 0.0813], ["Si", 0.7469, 0.7571, 0.082], ["Si", 0.1197, 0.3769, 0.0447], ["Si", 0.3716, 0.123, 0.0427], ["Si", 0.1187, 0.874, 0.0371], ["Si", 0.3695, 0.6339, 0.0433], ["Si", 0.6221, 0.3806, 0.0367], ["Si", 0.8737, 0.1281, 0.0374], ["Si", 0.621, 0.8825, 0.0392], ["Si", 0.871, 0.6257, 0.0435], ["Si", 0.0238, 0.2395, 0.9991], ["Si", 0.2281, 0.0257, 0.9991], ["Si", 0.0129, 0.7173, 0.9981], ["Si", 0.2267, 0.5209, 0.0056], ["Si", 0.5118, 0.2273, 0.0005], ["Si", 0.7305, 0.02, 0.9953], ["Si", 0.5058, 0.7397, 0.9998], ["Si", 0.7248, 0.5383, 0.9982], ["P", 0.5569, 0.4092, 0.8851], ["Al", 0.7196, 0.974, 0.8074], ["O", 0.2838, 0.4073, 0.6396], ["O", 0.3031, 0.4105, 0.7146], ["O", 0.4524, 0.7916, 0.9581], ["O", 0.8157, 0.7149, 0.7315], ["O", 0.1904, 0.3887, 0.5604], ["Al", 0.4627, 0.0499, 0.7722], ["O", 0.0057, 0.9798, 0.5852], ["O", 0.1252, 0.6191, 0.4206], ["O", 0.2601, 0.7799, 0.8291], ["O", 0.0864, 0.654, 0.8426], ["Al", 0.7216, 0.1282, 0.5099], ["O", 0.5831, 0.3663, 0.7705], ["O", 0.9922, 0.3604, 0.5182], ["Al", 0.8706, 0.8669, 0.73], ["Al", 0.6849, 0.7264, 0.7666], ["O", 0.4326, 0.5541, 0.6725], ["O", 0.9642, 0.2495, 0.8751], ["Al", 0.8112, 0.1152, 0.6892], ["Al", 0.7601, 0.562, 0.5559], ["Al", 0.5889, 0.6655, 0.4822], ["O", 0.7704, 0.294, 0.8217], ["O", 0.1222, 0.6567, 0.5915], ["O", 0.9271, 0.2227, 0.5777], ["Al", 0.774, 0.261, 0.5969], ["Al", 0.999, 0.0136, 0.5301], ["O", 0.7854, 0.4327, 0.5933], ["O", 0.7181, 0.1127, 0.8925], ["O", 0.4819, 0.7362, 0.8415], ["O", 0.0815, 0.8111, 0.644], ["Al", 0.3631, 0.015, 0.6831], ["Al", 0.0573, 0.3206, 0.9097], ["Al", 0.2559, 0.1492, 0.4983], ["O", 0.0033, 0.3005, 0.7773], ["O", 0.2045, 0.5883, 0.6756], ["O", 0.8776, 0.8705, 0.4263], ["O", 0.9679, 0.4734, 0.4538], ["P", 0.029, 0.1868, 0.7519], ["O", 0.1334, 0.2175, 0.723], ["Al", 0.0845, 0.6438, 0.6452], ["O", 0.7991, 0.6646, 0.594], ["O", 0.1177, 0.1393, 0.5275], ["O", 0.9386, 0.499, 0.827], ["O", 0.8909, 0.6467, 0.8819], ["Al", 0.3354, 0.3471, 0.9336], ["Al", 0.835, 0.5674, 0.7109], ["O", 0.693, 0.6358, 0.8097], ["O", 0.707, 0.728, 0.4555], ["O", 0.0349, 0.0304, 0.663], ["O", 0.864, 0.9035, 0.7805], ["O", 0.2525, 0.7797, 0.4568], ["O", 0.7689, 0.9605, 0.6999], ["P", 0.1403, 0.7824, 0.8579], ["Al", 0.1823, 0.8935, 0.4841], ["O", 0.2928, 0.9902, 0.9577], ["O", 0.066, 0.9816, 0.4599], ["Al", 0.5986, 0.1682, 0.9256], ["P", 0.5944, 0.2866, 0.6771], ["O", 0.1223, 0.617, 0.9883], ["O", 0.5184, 0.5483, 0.4562], ["O", 0.4808, 0.9972, 0.7191], ["Al", 0.614, 0.2616, 0.8077], ["O", 0.0226, 0.8604, 0.7138], ["O", 0.3742, 0.9092, 0.878], ["O", 0.4533, 0.2396, 0.9541], ["O", 0.6362, 0.33, 0.9141], ["O", 0.3569, 0.544, 0.5515], ["O", 0.7118, 0.5459, 0.6742], ["O", 0.9421, 0.5756, 0.6649], ["O", 0.4464, 0.9998, 0.5682], ["O", 0.5929, 0.6116, 0.7422], ["O", 0.4054, 0.2563, 0.5916], ["O", 0.2271, 0.9297, 0.6901], ["Al", 0.9916, 0.1155, 0.6163], ["Al", 0.9736, 0.983, 0.8104], ["Al", 0.6123, 0.9057, 0.7104], ["O", 0.4848, 0.7742, 0.5079], ["Al", 0.6861, 0.937, 0.904], ["O", 0.2194, 0.2117, 0.4522], ["O", 0.6936, 0.7587, 0.9086], ["O", 0.0634, 0.0764, 0.7783], ["O", 0.6187, 0.5299, 0.873], ["Al", 0.069, 0.27, 0.5571], ["O", 0.6127, 0.5999, 0.5347], ["O", 0.3078, 0.9936, 0.4974], ["O", 0.4106, 0.9275, 0.8029], ["O", 0.541, 0.0099, 0.9215], ["O", 0.6347, 0.1427, 0.9826], ["O", 0.43, 0.9507, 0.6401], ["O", 0.0593, 0.8827, 0.8391], ["Al", 0.8828, 0.3843, 0.797], ["P", 0.0933, 0.9138, 0.6781], ["O", 0.6053, 0.1002, 0.7953], ["O", 0.2569, 0.8952, 0.5937], ["O", 0.9863, 0.3068, 0.9582], ["O", 0.2101, 0.2849, 0.9121], ["O", 0.8125, 0.4718, 0.7545], ["O", 0.4783, 0.9213, 0.4419], ["O", 0.6402, 0.2908, 0.6339], ["Al", 0.6374, 0.7001, 0.8596], ["O", 0.3752, 0.377, 0.4257], ["Al", 0.4657, 0.9376, 0.4936], ["O", 0.6405, 0.8777, 0.7635], ["O", 0.0897, 0.5682, 0.5118], ["O", 0.7648, 0.9587, 0.9529], ["Al", 0.653, 0.5024, 0.7765], ["O", 0.3262, 0.1724, 0.6744], ["O", 0.8586, 0.5475, 0.5145], ["O", 0.0955, 0.8669, 0.5287], ["O", 0.3671, 0.1699, 0.7604], ["O", 0.8508, 0.0397, 0.5156], ["O", 0.7879, 0.5377, 0.9544], ["O", 0.6094, 0.6335, 0.9931], ["O", 0.5833, 0.7786, 0.6825], ["O", 0.8439, 0.1594, 0.6401], ["O", 0.6645, 0.2029, 0.5581], ["Al", 0.1054, 0.8467, 0.5833], ["P", 0.3899, 0.8407, 0.8388], ["Al", 0.4702, 0.6706, 0.5503], ["Al", 0.3504, 0.3642, 0.5542], ["O", 0.1628, 0.7876, 0.9013], ["Al", 0.5692, 0.6251, 0.6896], ["P", 0.3076, 0.4901, 0.6764], ["O", 0.4499, 0.7752, 0.5904], ["O", 0.1358, 0.2042, 0.6095], ["O", 0.532, 0.3191, 0.8491], ["O", 0.6719, 0.1945, 0.7015], ["Al", 0.2918, 0.2491, 0.7239], ["Al", 0.5011, 0.1522, 0.5516], ["O", 0.931, 0.7517, 0.9596], ["Al", 0.1854, 0.5524, 0.5547], ["P", 0.3958, 0.9046, 0.5979], ["O", 0.9126, 0.1559, 0.7275], ["O", 0.4316, 0.438, 0.9031], ["P", 0.9781, 0.4866, 0.5004], ["O", 0.6789, 0.8835, 0.8493], ["O", 0.6165, 0.1109, 0.419], ["O", 0.7432, 0.2346, 0.4691], ["P", 0.9894, 0.5647, 0.8639], ["O", 0.5669, 0.0603, 0.5083], ["O", 0.0511, 0.4832, 0.8942], ["O", 0.3809, 0.2402, 0.5195], ["Al", 0.2816, 0.2468, 0.6279], ["Al", 0.8284, 0.1886, 0.8625], ["O", 0.1245, 0.1306, 0.9911], ["Al", 0.821, 0.677, 0.9296], ["O", 0.304, 0.4429, 0.9741], ["Al", 0.4078, 0.921, 0.9305], ["Al", 0.8082, 0.5539, 0.6304], ["O", 0.8479, 0.0637, 0.8289]]}, "definitions": "The barrier for holes is the channel's valence edge less the insulator's, and that for electrons is the insulator's conduction edge less the channel's. By our own rule, the glass's valence edge passes over one filled level for every 20 anions, which in oxides usually puts it 0.2 to 0.7 eV under the highest, and with nitrogen can put it further. Its conduction edge passes over up to as many empty levels that are spread over fewer than ten atoms.", "run_times": ["r²SCAN and HSE06 on the channel's crystal in our DFT code (8 atoms): 26 s on 16 vCPUs (Intel Xeon).", "melt, quench and vibrations of the glass with PET-MAD, 6 runs (119 atoms): 1,137 to 1,260 s each on 4 vCPUs (Intel Xeon).", "r²SCAN relaxation of the glass in our DFT code, 6 runs (119 atoms): 108 to 383 s each on 16 vCPUs (AMD EPYC, Intel Xeon).", "levels of the glass in our DFT code, once with HSE06 and twice with dielectric-dependent PBE0, 6 runs (119 atoms): 293 to 445 s each on 16 vCPUs (AMD EPYC).", "melt and quench of the insulator on the channel with PET-MAD, 10 runs (239 atoms): 562 to 1,714 s each on 16 vCPUs (AMD EPYC, Intel Xeon).", "r²SCAN relaxation of the stack in our DFT code, 10 runs (239 atoms): 91 to 303 s each on 16 vCPUs (AMD EPYC, Intel Xeon)."]}